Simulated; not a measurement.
{"formula": "PrLuSe3", "space_group": "Cmcm", "property": "relaxed structure and ground state", "method": {"name": "PBE", "program": "VASP 6.6.1", "in_general": "The crystal is relaxed with density functional theory in VASP, a plane-wave PAW code, using PBE, a GGA functional, with spin. DFT starts from a learned potential's guess (PET-MAD or PET-OMat) where that lies near the starting structure, and from the starting structure too where the guess goes far. A few collinear magnetic orders are tried wherever a moment survives, and the relaxation keeps the starting symmetry unless such an order lowers it. All this is at 0 K, for perfectly ordered crystals, without zero-point energy, spin–orbit coupling, a Hubbard U or long-range dispersion forces. VASP gives the energies, forces and stresses, and our own optimiser moves the atoms and the cell, with the stress corrected for the finite cutoff.", "caveats": ["Holding 4f in the core can leave false steps in formation energy against La and Lu, which keep it in the valence. We haven't measured them in PBE. A frozen 4f shell overstates the lanthanides' contraction. In our r²SCAN tests against measured cells, insulators' volumes were typically 2% too large with Pr or Nd and 1 to 2% too small with Dy to Tm, against 0.5% too large with Y, La or Lu.", "Our PAW files hold the 4f electrons of Pr in the core, as those of a trivalent ion, so its 4f moments and levels are left out unless a method treats that shell by name."]}, "notes": ["Pr is calculated as trivalent, with its 4f electrons held in the core, so their moment and levels are left out.", "Holding 4f in the core can leave false steps in formation energy against La and Lu, which keep it in the valence. We haven't measured them in PBE. A frozen 4f shell overstates the lanthanides' contraction. In our r²SCAN tests against measured cells, insulators' volumes were typically 2% too large with Pr or Nd and 1 to 2% too small with Dy to Tm, against 0.5% too large with Y, La or Lu."], "structure": {"cell": {"a": 4.051, "b": 13.168, "c": 10.004}, "sites": [["Pr", "4c", 0, 0.2519, 0.25], ["Lu", "4a", 0, 0, 0], ["Se", "4c", 0, 0.9145, 0.25], ["Se", "8f", 0, 0.3568, 0.5613]], "relaxed_in": "PBE", "starting_structure": "a measured one from the Crystallography Open Database", "before_relaxation": {"space_group": "Cmcm", "cell": {"a": 4.005, "b": 12.996, "c": 9.865}, "sites": [["Pr", "4c", 0, 0.2518, 0.25], ["Lu", "4a", 0, 0, 0], ["Se", "4c", 0, 0.9135, 0.25], ["Se", "8f", 0, 0.3562, 0.5623]]}}, "values": {"volume_Å3_per_atom": 26.68, "density_g_per_cm3": 6.88, "formation_energy_eV_per_atom": -1.854, "band_gap_eV": 0.48, "least_direct_gap_eV": 0.9, "magnetic_order_without_4f_moments": "none"}, "measured": ["Measured at 193 K: a = 4.005 Å, b = 12.996 Å and c = 9.865 Å (Jin et al., Inorganic Chemistry, 2007; COD 4338939). The relaxed volume is 3.9% larger. In the measured cell, the relaxed fractional coordinates put every atom within 0.02 Å of its measured place."], "notes_on_the_results": {"notes": ["Relaxed PrLuSe₃: space group Cmcm, 10 atoms in the primitive cell, 26.68 Å³ per atom, 6.88 g/cm³", "Neighbours: Pr has 8 Se (2 at 2.95, 4 at 3.12 and 2 at 3.41 Å). Lu has 6 Se (2 at 2.74 and 4 at 2.83 Å) [LuSe₆ octahedron, angles 86 to 94°]. Se1 has 2 Lu at 2.74 Å and 2 Pr at 2.95 Å. Se2 has 2 Lu at 2.83 Å and 3 Pr (2 at 3.12 and 1 at 3.41 Å).", "Formation energy: −1.854 eV per atom, from double hcp Pr (space group P6_3/mmc), hcp Lu (space group P6_3/mmc) and trigonal Se (space group P3_121).", "Magnetism: no moments survive from a start with parallel spins. Pr's 4f moment is left out, since its 4f electrons are held in the core.", "Band gap (PBE): 0.48 eV, indirect, from Γ to the zone-boundary point k = (0, 1, 0). The least direct gap is 0.90 eV, at a point near k = (0, 0.67, 0). Here k is in the reciprocal axes of the conventional cell."]}, "run_times": {"this_calculation": ["VASP, PBE single point, 2 runs (10 atoms): 34 s (24 k-points, spin-polarised, light settings) and 57 s (96 k-points) on 16 vCPUs.", "The learned potential PET-OMat, finite-difference Hessian to precondition DFT's relaxation (10 atoms): 7 s on 4 vCPUs (AMD EPYC).", "VASP, PBE relaxation (10 atoms, 48 k-points, 3 steps): 62 s on 16 vCPUs (Intel Xeon).", "VASP, PBE single point with band energies (10 atoms, 96 k-points, bands at 114 k-points): 1.8 min on 16 vCPUs (Intel Xeon).", "Together these used 70 vCPU-minutes."]}}